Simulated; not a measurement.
{"formula": "Hg2Cd3SeS4", "space_group": "I-4m2", "property": "Seebeck coefficient against doping and temperature", "of": {"carriers": "holes"}, "method": {"name": "Boltzmann equation at a constant relaxation time, on r²SCAN's bands with spin–orbit coupling and without rVV10", "program": "The DFT code and BoltzTraP2 26.3.1", "known_error": "In our tests on 18 doped crystals with gaps under 1 eV in r²SCAN, it missed 76 measured coefficients by 24 μV/K in the median, and nine in ten by under 100. Our checks add no k-points between the lines that a note describes, so a value can occasionally be off by several times what they show, above all where many bands cross near an edge, as in a supercell."}, "notes": ["The undoped values hang on the gap, and the coefficient above all on the assumption that electrons and holes have the same relaxation time. At 300 K they hold only for a perfect crystal, since a real one's defects can outnumber so few carriers.", "Each mass is that of one parabolic band with as many holes and the same conductivity or Seebeck coefficient. Those are of the holes alone, and count the undoped crystal's own among them.", "The values without an axis are for grains of all orientations side by side.", "While one sign of carrier conducts, the coefficient depends on how the relaxation time changes with energy, and not on its length. The second set of values has scattering in proportion to the density of states, which in doped crystals missed measurements by more, nearly always falling short, and sometimes had the wrong sign.", "The highest power factor is sought among the dopings of 10¹⁷ to 10²¹ per cm³ that give the coefficient the carriers' own sign, and leave the Fermi level within 0.5 eV of the gap.", "Doping only moves the Fermi level in the static crystal's bands, which is crude at 10²¹ per cm³. Phonon drag and polarons are left out, and whether the crystal can be so doped or so heated isn't calculated."], "caution": "Some of these results are doubtful; see the notes after them.", "values": {"net_doping_per_cm3": [1e+18, 1e+19, 1e+20, 1e+21], "seebeck_coefficient_microvolt_per_K": {"300 K": [577, 381, 198, 46], "600 K": [441, 462, 269, 89], "900 K": [-158, 355, 308, 123]}, "seebeck_coefficient_with_scattering_by_density_of_states_microvolt_per_K": {"300 K": [491, 300, 150, 35], "600 K": [-476, 243, 232, 66], "900 K": [-264, -337, 174, 90]}, "seebeck_coefficient_by_axis_microvolt_per_K": {"a": {"300 K": [579, 383, 200, 44], "600 K": [490, 463, 269, 87], "900 K": [-110, 388, 308, 121]}, "c": {"300 K": [542, 346, 165, 72], "600 K": [null, 444, 268, 116], "900 K": [-297, null, 316, 144]}}, "conductivity_over_relaxation_time_1e18_per_ohm_m_s": {"300 K": [0.026, 0.26, 2.5, 25], "600 K": [0.031, 0.25, 2.5, 24], "900 K": [0.27, 0.3, 2.4, 23]}, "conductivity_over_relaxation_time_by_axis_1e18_per_ohm_m_s": {"a": {"300 K": [0.036, 0.36, 3.5, 35], "600 K": [0.042, 0.36, 3.5, 34], "900 K": [0.3, 0.4, 3.4, 33]}, "c": {"300 K": [0.0056, 0.055, 0.47, 4.2], "600 K": [0.0094, 0.045, 0.43, 4.5], "900 K": [0.2, 0.086, 0.44, 4.6]}}, "undoped_seebeck_coefficient_microvolt_per_K": {"300 K": -688, "600 K": -326, "900 K": -211}, "undoped_seebeck_coefficient_with_scattering_by_density_of_states_microvolt_per_K": {"300 K": -798, "600 K": -373, "900 K": -238}, "undoped_seebeck_coefficient_by_axis_microvolt_per_K": {"a": {"300 K": -638, "600 K": -290, "900 K": -181}, "c": {"300 K": -815, "600 K": -418, "900 K": -291}}, "undoped_conductivity_over_relaxation_time_1e18_per_ohm_m_s": {"300 K": 0.00012, "600 K": 0.041, "900 K": 0.33}, "undoped_conductivity_over_relaxation_time_by_axis_1e18_per_ohm_m_s": {"a": {"300 K": 0.00013, "600 K": 0.044, "900 K": 0.36}, "c": {"300 K": 9.8e-05, "600 K": 0.034, "900 K": 0.28}}, "undoped_carriers_of_each_sign_per_cm3": {"300 K": 360000000000000.0, "600 K": 1.5e+17, "900 K": 1.4e+18}, "fermi_level_below_the_valence_band_top_eV": {"300 K": [-0.1, -0.04, 0.03, 0.2], "600 K": [-0.26, -0.14, -0.02, 0.19], "900 K": [-0.39, -0.26, -0.08, 0.17]}, "conductivity_mass_in_electron_masses": {"300 K": [1.1, 1.1, 1.1, 1.1], "600 K": [1.1, 1.1, 1.1, 1.2], "900 K": [1.2, 1.2, 1.2, 1.2]}, "seebeck_mass_in_electron_masses": {"300 K": [1.9, 1.9, 2.0, 1.5], "600 K": [1.9, 1.9, 1.8, 1.6], "900 K": [1.7, 1.7, 1.7, 1.6]}, "highest_power_factor_over_relaxation_time_1e10_W_per_m_K2_s": {"300 K": 11, "600 K": 24, "900 K": 37}, "doping_at_that_power_factor_per_cm3": {"300 K": 2e+20, "600 K": 4e+20, "900 K": 6e+20}, "seebeck_coefficient_at_that_power_factor_microvolt_per_K": {"300 K": 140, "600 K": 159, "900 K": 163}, "gap_of_these_bands_eV": 0.5}, "structure": {"cell": {"a": 4.186, "c": 29.56}, "sites": [["Hg", "4e", 0, 0, 0.1953], ["Cd", "2a", 0, 0, 0], ["Cd", "4e", 0, 0, 0.4029], ["Se", "2c", 0, 0.5, 0.25], ["S", "4f", 0, 0.5, 0.0486], ["S", "4f", 0, 0.5, 0.6455]], "relaxed_in": "r²SCAN+rVV10", "starting_structure": "a calculated one, made by putting other elements into a structure from the Materials Project or the Crystallography Open Database and relaxing it with the learned potential PET-OMat"}, "ground_state": {"method": "r²SCAN+rVV10", "program": "dft", "energy_above_hull_meV_per_atom": 20, "magnetic_order": "none"}, "notes_on_the_results": {"notes": ["The undoped crystal's own electrons and holes change the coefficient by 10 μV/K or more up to 10¹⁸ per cm³ at 600 K and up to 10¹⁹ at 900 K, and the second set's often at heavier doping and lower temperature too. Those values, of which some even have their sign reversed, hang on the gap, and on giving electrons and holes the same relaxation time. r²SCAN usually makes a gap too narrow.", "The bands have a gap of 0.50 eV, against a gap of 0.53 eV without spin–orbit coupling.", "The sums count the calculated bands' states within 1.2 eV of the band edges, with BoltzTraP2's limit on the Fermi function's argument (fd._FD_XMAX) set to 60. For the second set, our script finds the mean squared velocity at each energy in bins of 0.005 meV, on up to eight randomly shifted k-meshes.", "BoltzTraP2 interpolated the bands from 227 k-points that symmetry leaves distinct, and misses further points near the edges by about 2 meV. The crystal's lattice planes lie up to 14.8 Å apart, so each k-point near a band edge was put on a line of 12 across the zone, at right angles to those planes. As a check, the sums were repeated with lines of half as many, and with a Fourier series that is smoother from one line to the next, each time with other random shifts. That changes the given tables of Seebeck coefficients and conductivities by 5% or less, with a coefficient's size taken as at least 86 μV/K and at most 500. Any that it changes by over 5%, or doesn't give, is null, as is an axis's coefficient wherever its conductivity is. So is any mass or power factor that rests on one, or itself changes by over 10%, or whose best doping isn't settled.", "The remaining notes are on the crystal's structure and ground state.", "In r²SCAN+rVV10, a gap as narrow as this crystal's is often half the real one, or less."]}, "run_times": {"this_property": ["r²SCAN single point, 2 runs (10 atoms): 9 s (49 k-points) and 26 s (243 k-points) on 4 vCPUs (AMD EPYC).", "r²SCAN single point with band energies, 2 runs (10 atoms, 128 k-points): 17 s (bands at 7 k-points) and 31 s (bands at 74 k-points) on 4 vCPUs (AMD EPYC).", "r²SCAN+SOC single point with band energies, 4 runs (10 atoms, 81 k-points): from 9 s (bands at 3 k-points) to 31 s (bands at 67 k-points) on 16 vCPUs (AMD EPYC), summing to 91 s.", "r²SCAN+SOC single point with band energies (10 atoms, 81 k-points, bands at 135 k-points): 8.2 min on 4 vCPUs (Intel Xeon).", "BoltzTraP2, band interpolation and Boltzmann transport, 3 runs (10 atoms, 16 bands): from 25 s (227 irreducible k-points) to 42 s (145 irreducible k-points) on 4 vCPUs (AMD EPYC), summing to 1.8 min.", "Together these used 70 vCPU-minutes."]}}